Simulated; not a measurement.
{"formula": "Hf2VB6", "space_group": "P6/mmm", "property": "electric field gradients and quadrupole couplings", "method": {"name": "r²SCAN", "program": "dft", "known_error": "In our tests on 74 crystals, none a known magnet or with a U, 83 quadrupole couplings lay typically 10% from the measured ones, but small ones can be far off, and in four salts with nearly degenerate d orbitals Fe's Mössbauer splittings were mostly 1.6 to 3 times too large."}, "notes": ["The gradients are for atoms at rest. Vzz is the tensor's principal value of largest size. A coupling is the size of eQVzz/h, for the isotope's tabulated quadrupole moment Q (Stone, IAEA, INDC(NDS)-0833, 2021).", "Spin–orbit coupling is left out, which can move the gradients at and beside Hf. In our tests it moved some heavy elements' by next to nothing, and Bi's in Bi₂Se₃ by over half.", "The gradients are those of the magnetic state, whose order, uneven filling of the orbitals or slight distortion can give a site a gradient or an asymmetry that the structure's symmetry forbids. Where it makes a site's atoms differ, the largest is given. An NQR line leaves out the hyperfine field of that order, which would split it.", "The remaining notes are on the crystal's structure and ground state.", "r²SCAN can give a metal moments that are too large, or that the real one lacks, and can choose the wrong order."], "caution": "Some of these results are doubtful; see the notes after them.", "structure": {"cell": {"a": 5.331, "c": 3.407}, "sites": [["Hf", "2c", "1/3", "2/3", 0], ["V", "1a", 0, 0, 0], ["B", "6k", 0.3278, 0, 0.5]], "relaxed_in": "r²SCAN", "starting_structure": "a guess, made by putting other elements into a known structure and scaling its cell"}, "values": {"sites": {"Hf": {"Vzz_1e21_V_per_m2": 9.66, "asymmetry": 0.01, "isotope": "177Hf", "quadrupole_coupling_size_MHz": 787, "highest_NQR_line_MHz": 169}, "V": {"Vzz_1e21_V_per_m2": -0.89, "asymmetry": 0.05, "isotope": "51V", "quadrupole_coupling_size_MHz": 1.11, "highest_NQR_line_MHz": 0.239}, "B": {"Vzz_1e21_V_per_m2": -0.44, "asymmetry": 0.27, "Vzz_axis": "at right angles to c", "isotope": "11B", "quadrupole_coupling_size_MHz": 0.43, "highest_NQR_line_MHz": 0.218}}}, "ground_state": {"method": "r²SCAN", "program": "dft", "energy_above_hull_meV_per_atom": 57, "magnetic_order": "antiferromagnetic"}, "notes_on_the_results": {"notes": ["By Löwdin's projections, B's p orbital along the axis of Vzz holds 0.88 electrons, and the two across it 0.88 each on average. These counts move charge from anions to cations, so they compare only between sites with like neighbours, and to about 0.03 electron. In our tests an imbalance of under 0.2 electron followed the gradient poorly.", "At Hf and V, a coarser mesh of k-points may change the gradient by up to a quarter, or by 0.04 × 10²¹ V/m² where it is small."]}, "run_times": {"this_property": ["r²SCAN single point with electric field gradients, 2 runs (36 atoms, spin-polarised): 94 s (168 k-points) and 1.7 min (280 k-points) on 16 vCPUs (AMD EPYC).", "r²SCAN single point (36 atoms, 540 k-points, spin-polarised): 4.0 min on 16 vCPUs (AMD EPYC).", "Together these used 2.0 vCPU-hours."]}}